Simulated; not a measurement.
{"formula": "ScHf3P4", "space_group": "P2/c", "property": "Bader charges", "method": {"name": "r²SCAN, with Bader's analysis of the density", "program": "our DFT code", "known_error": "In our tests on over 100 crystals, our DFT code's and VASP's mean charges of an element differed by 0.01 e in the median, and by about 0.3 e at most, in perchlorates, where our DFT code's match a calculation with all the electrons."}, "notes": ["A Bader charge is not an oxidation state: in a salt it's usually smaller, and in an alloy it also counts how the atoms share the space.", "Our own script averages the atoms' charges, and gives any maximum of the density on a bond between two like atoms of a non-metal or metalloid to those atoms.", "Electrons between the atoms, as in an electride, count as an atom's unless the density has a maximum there.", "The values leave out spin–orbit coupling."], "values": {"mean_charges_e": {"Sc": 1.64, "Hf": 1.83, "P": -1.78}, "mean_basin_volumes_Å3": {"Sc": 10.3, "Hf": 13.2, "P": 23.5}}, "structure": {"cell": {"a": 6.421, "b": 7.414, "c": 6.411, "beta": 109.35}, "sites": [["Sc", "2e", 0, 0.125, 0.25], ["Hf", "2e", 0, 0.624, 0.25], ["Hf", "2f", 0.5, 0.3762, 0.25], ["Hf", "2f", 0.5, 0.8736, 0.25], ["P", "4g", 0.2511, 0.1256, 0.0007], ["P", "4g", 0.2505, 0.3751, 0.4998]], "relaxed_in": "r²SCAN", "starting_structure": "a calculated one from the Alexandria database"}, "ground_state": {"method": "r²SCAN", "program": "our DFT code", "energy_above_hull_meV_per_atom": 36, "magnetic_order": "none"}, "run_times": {"this_property": ["Our DFT code, r²SCAN single point with Bader charges (16 atoms, 300 k-points): 33 s on 16 vCPUs (AMD EPYC)."]}}